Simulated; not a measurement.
{"material": "amorphous Ta₄₄Ti₃₉Ge₁₇ oxide", "family": "optical oxide films and glasses", "design": {"base": "Ta", "second": "Ti", "second_percent": 39, "third": "Ge", "third_percent": 17, "fourth": null, "fourth_percent": 0}, "nominal_atomic_percent": {"Ge": 5.28, "O": 68.94, "Ta": 13.66, "Ti": 12.11}, "method": "The learned potential PET-MAD-S 1.6 cooled 6 melts of about 102 atoms (starting temperature 3700 to 4200 K) at 82 to 92 K/ps, with its pressure corrected to DFT's, to 45% of their starting temperature, and then to 300 K in a few ps. r²SCAN+rVV10 then relaxed each glass's atoms and volume at 0 K. Springs kept the hot anions from pairing. So fast a quench leaves more disorder than a real glass has, and the composition may really crystallise or unmix. VASP then calculated the cells in r²SCAN+rVV10 at one k-point, without spin. A cell counts as relaxed if no force is over 0.15 eV/Å. A learned potential proposes how the ions follow a strain or a field, and directions in which it slides are pinned. That can leave one cell's modulus a fifth too high. The moduli are Voigt's averages, an upper bound. Neighbours are counted within 1.32 times the cation's usual distance to its three nearest anions, and their means are over the cations. The mean bond length averages each kind of bond's median. The formation energy is from the elements' crystals and molecules, whose runs had their own cutoff and k-meshes, with no correction. The electrons' responses are plain r²SCAN's. The spectrum is of independent electrons on a finer mesh, with the empty bands raised by HSE06's shift. Tauc's line is fitted where α is 30,000 to 200,000 per cm, and no gap is given where it ends well below the cells' lowest transitions. The index is at 633 nm, from ε∞ in a finite field, with that spectrum's dispersion.", "check_against_measurements": {"summary": "Against measurements on dense films and bulk glasses of oxides and oxynitrides, this method's mean error, and its root-mean-square error in a change, were: density 1% low and 5% (45 cases); Young's modulus 18% low and 21% (29 cases); index 1% high and 3% (34 cases); dielectric constant κ 3% low and 37% (76 cases); Tauc gap 13% low and 23% (31 cases, and 1 with no value). Over amorphous materials of all sorts, they were 1% high and 2% for 50 bond lengths, and 1% high and 13% for 53 coordination numbers. No formation energy or thermal conductivity was compared.", "properties": {"density": {"bar": "met", "least_change_taken_as_resolved": "12%"}, "Young's modulus": {"bar": "missed, with an error in a change of 21% (23% among films), against a bar of 11% and 64% for predicting no change", "least_change_taken_as_resolved": "26%"}, "refractive index": {"bar": "missed, with an error in a change of 4.1% among films, against a bar of 3.5% and 19% for predicting no change", "least_change_taken_as_resolved": "7%"}, "dielectric constant κ": {"bar": "missed, with an error in a change of 37% (45% among films), against a bar of 15% and 90% for predicting no change", "least_change_taken_as_resolved": "57%"}, "Tauc gap": {"bar": "missed, with an error in a change of 23%, against a bar of 9% and 39% for predicting no change", "least_change_taken_as_resolved": "26%"}, "mean bond length": {"bar": "missed, with an error in a change of 2.7% among films, against a bar of 2% and 22% for predicting no change", "least_change_taken_as_resolved": "4%"}, "mean coordination number": {"bar": "missed, with an error in a change of 13% (15% among films), against a bar of 10% and 69% for predicting no change", "least_change_taken_as_resolved": "17%"}}}, "density_g_per_cm3": {"mean": 5.739, "standard_error": 0.053, "cells": 6}, "youngs_modulus_gpa": {"mean": 88.066, "standard_error": 3.189, "cells": 6}, "refractive_index": {"mean": 2.139, "standard_error": 0.012, "cells": 4}, "static_dielectric_constant": {"mean": 17.785, "standard_error": 0.645, "cells": 4}, "tauc_gap_ev": {"mean": 4.349, "standard_error": 0.056, "cells": 4}, "mean_coordination": {"mean": 5.347, "standard_error": 0.06, "cells": 6}, "mean_bond_length_angstrom": {"mean": 1.919, "standard_error": 0.007, "cells": 6}, "formation_energy_ev_per_atom": {"mean": -2.905, "standard_error": 0.009, "cells": 6}, "reuss_lower_bound_on_youngs_modulus_gpa": 77.352, "neighbours": {"Ge": {"O": {"number": 4.156, "median_distance_angstrom": 1.757}}, "O": {"Ge": {"number": 0.315, "median_distance_angstrom": 1.757}, "Ta": {"number": 1.147, "median_distance_angstrom": 1.964}, "Ti": {"number": 0.945, "median_distance_angstrom": 1.919}}, "Ta": {"O": {"number": 5.762, "median_distance_angstrom": 1.964}}, "Ti": {"O": {"number": 5.392, "median_distance_angstrom": 1.919}}}, "spectrum": {"note": "Near and below the gap it includes the defect states that so fast a quench leaves.", "photon_energy_ev": [3.3, 3.8, 4.3, 4.8, 5.3, 5.8, 6.3, 6.8, 7.3], "epsilon_2": [0.0, 0.0, 0.019, 0.625, 2.502, 4.3, 4.984, 5.273, 5.155]}, "notes_on_the_results": {"remarks": ["HSE06's highest filled and lowest empty levels at Γ, which may be a defect's, lie 4.50, 4.37, 4.42, 4.22 eV apart in the cells. It puts the six levels on each side of the gap 1.20 eV further apart, on average, than r²SCAN does.", "Tauc's line is fitted to the cells' mean r²SCAN spectrum of independent electrons, raised by that much, where α is 30,000 to 200,000 cm⁻¹. α first reaches 10,000 cm⁻¹ at 4.50 eV and 100,000 cm⁻¹ at 4.95 eV.", "The cells' own indices are 2.130, 2.145, 2.112, 2.167, and those cells' mean density is 5.800 g/cm³."]}, "run_times": ["melt and quench on the learned potential PET-MAD-S 1.6 (with VASP's single points, to correct its pressure), 6 runs (100 to 103 atoms): 11,080 to 25,436 s each on 4 vCPUs (AMD EPYC).", "r²SCAN+rVV10 relaxation in VASP, 6 runs (100 to 103 atoms): 853 to 4,012 s each on 16 vCPUs (AMD EPYC).", "r²SCAN response to a field in VASP, 4 runs (100 to 103 atoms): 2,383 to 2,990 s each on 16 vCPUs (AMD EPYC).", "r²SCAN+rVV10 force constants in VASP, 4 runs (100 to 103 atoms): 1,261 to 1,901 s each on 16 vCPUs (AMD EPYC, Intel Xeon).", "r²SCAN+rVV10 elastic constants in VASP, 6 runs (100 to 103 atoms): 1,668 to 4,410 s each on 16 vCPUs (AMD EPYC, Intel Xeon).", "HSE06 levels in VASP, 4 runs (100 to 103 atoms): 227 to 670 s each on 16 vCPUs (AMD EPYC).", "r²SCAN optical spectrum in VASP, 4 runs (100 to 103 atoms): 886 to 990 s each on 16 vCPUs (AMD EPYC)."]}